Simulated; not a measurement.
{"title": "Electromigration: the electrons' wind on dissolved Sn as it jumps into a vacancy of Ir", "method": "Plane-wave PAW DFT, at 570 eV with a Fermi–Dirac smearing of 0.1 eV and no spin–orbit coupling, in a cell of 64 sites at the cold lattice. r²SCAN relaxed this named jump's ends, from shaken starts, and its path, by a nudged elastic band of five images, and searched its start and top for lower electronic states. Other routes through the crystal weren't searched here. On a spline through that band, and with no further relaxation, 9 images (half of them by symmetry) gave self-consistent Hamiltonians on 5×5×5 k-points, which the program projected on s, p and d orbitals on 2×2×2. The highest energy is that of a parabola through the top three. The wind is from our own script, and not from that program. It sets each Hamiltonian into the infinite crystal, solves for the scattered waves at the Fermi level (broadened by 0.06 eV) to all orders, fills them as a current would with one relaxation time for all, and sums their work on the atom and its yielding neighbours. Between images it interpolates the Hamiltonians by a cubic, and takes more points of that wherever the force peaks. PBEsol, RPBE and LAK take the same path, scaled to each one's own volume of the crystal, and start from the same spin state. This is a jump in the bulk, whereas atoms in a thin line mostly move along its boundaries and faces. LAK's energies aren't given.", "our tests": "From cells of 64 sites to ones of 108 or 125, r²SCAN's K changed by 1 to 11% for the own atoms of Al, Cu and Mo, by 9 µΩ·cm (over half of a value near zero) for Rh's, and by 40% for Ni in NiAl. From about 100 sites to twice as many, it changed by 7% for that jump and by 4% for one of Al in CuAl2. Twice as many images changed it by 2% or less for Mn in Cu and Nb in Al3Nb, by 3 and 12 µΩ·cm (17% and nearly all, of values near zero) for Ir in IrAl and Rh in RhSi, and by 6 to 48% for Co in Cu, Rh, Ir, W and Co2Si, whose electronic state seems to switch on the way. A band of 11 images changed it by at most 5% in five crooked jumps, and twice the broadening raised Mo's by 11%. On unrelaxed jumps in PBEsol, a rough second route through the program's own linear response gave the force at the top within about 15% in Cu and Al and 35% in Mo. The single relaxation time is untested, and matters most where electrons and holes nearly cancel.", "lab check": "This method missed its lab check. Against 14 firmly measured effective charges times resistivities, nearly all in noble or simple metals, the main method had the wrong sign in 1 (sodium, whose cold cell distorted), and erred by a factor of 1.7 on average, with a wrong sign counted as tenfold. Against 14 less certain ones it had the wrong sign in 4, and the factor was 3.3. In transition metals its sign was wrong in 3 of 4. Most measurements include the direct force, and laboratories differ severalfold. We found none for Ru, Mo, Rh, Ir, W or a compound.", "host": {"formula": "Ir", "structure": "fcc", "space group": "Fm-3m (225)", "a, b and c in r²SCAN, Å": [3.846, 3.846, 3.846]}, "jump": {"sites": "from the Ir site to another", "length, Å": 2.72, "in units of a, b and c": [0.0, 0.5, 0.5]}, "result": {"about": "K is the current's work over the whole jump, divided by the jump's length, the charge e and the current density. It's negative where the atom is pushed along the electrons' flow, towards the anode, and K over the metal's resistivity is the wind's part of this jump's effective charge Z*. The field's direct force isn't in it. An element's measured Z* combines all the jumps that carry it through the crystal, and a solute's also has the flow of vacancies around it.", "the wind's coefficient K, in µΩ·cm, for a current along the jump": {"r²SCAN": 66, "PBEsol": 66, "RPBE": 66, "LAK": 66}, "K with the Fermi level 0.05 eV lower and higher, in r²SCAN": [68, 65], "direction": "As calculated, with the current along the jump, the wind pushes it against the electrons' flow in each method, and their range is 0% of their mean. K's real sign may be the opposite, since this method often had the wrong sign against the few, uncertain measurements in transition metals.", "the size of its mean force at 10 MA/cm², in r²SCAN, eV/µm": 0.066, "the highest energy over the start, with no current, eV": {"r²SCAN": 0.75, "PBEsol": 0.76, "RPBE": 0.66}, "rates": {"about": "The common logarithm of (kT/h) exp(−E/kT), per second, for this jump once the vacancy is there, with the highest energy as E. The prefactor is assumed, so it may be a power of ten or two off. In our tests, larger cells changed such barriers by up to 7%, or by up to about 2.5 powers of ten at 105 °C.", "105 °C": {"r²SCAN": 2.9, "PBEsol": 2.8, "RPBE": 4.1}, "400 °C": {"r²SCAN": 7.5, "PBEsol": 7.5, "RPBE": 8.2}}}, "along the path, in r²SCAN": {"the atom's progress along the jump at each image, Å": [0.2, 0.47, 0.76, 1.06, 1.36, 1.66, 1.96, 2.25, 2.52], "energy at each image, eV": [0.0, 0.13, 0.41, 0.66, 0.75, 0.66, 0.41, 0.13, 0.0], "K in each stretch between images, µΩ·cm": [133, 90, 54, 38, 38, 54, 90, 133], "its nearest atoms in r²SCAN, Å": {"at the start": ["4 Ir at 2.70", "2 Ir at 2.76", "4 Ir at 2.85", "1 Ir at 2.91"], "at the top": ["4 Ir at 2.52"]}, "the whole defect's resistivity, µΩ·cm per at.%": {"by our script, with Ziman's formula, along the jump": {"at the start": 6.25, "at the middle image": 6.44}}}, "series": ["The electrons' wind on dissolved Sn in conductors for wiring", "The electrons' wind on atoms that jump 2.72 Å into a vacancy of Ir"], "structures, in r²SCAN": {"crystal": {"primitive vectors, Å": [[0.0, 1.9228, 1.9228], [1.9228, 0.0, 1.9228], [1.9228, 1.9228, 0.0]], "atoms, Å": ["Ir 0 0 0"], "supercell, in primitive vectors": [[4, 0, 0], [0, 4, 0], [0, 0, 4]]}, "the jump's two sites, Å": [[0.0, 0.0, 0.0], [0.0, 1.9228, 1.9228]], "the atom and its nearest at the start, from its first site": ["Sn 0 0.142 0.142", "Ir -1.987 -0.004 1.961", "Ir 1.987 1.962 -0.003", "Ir 1.988 -0.004 1.962", "Ir -1.988 1.962 -0.004", "Ir -0.001 -1.941 1.96", "Ir 0 1.96 -1.94", "Ir 1.944 0.001 -1.941", "Ir -1.944 -1.941 0.002", "Ir -1.944 0.001 -1.941", "Ir 1.944 -1.941 0.002", "Ir 0 -1.916 -1.915", "Ir 0 0.01 3.83", "Ir 0.001 3.831 0.009", "Ir -3.844 0 0", "Ir 3.844 0 0", "Ir 0 -3.832 -0.004", "Ir 0 -0.005 -3.832"], "the atom and its nearest at the top, from its first site": ["Sn 0 0.961 0.961", "Ir 2.078 1.974 -0.05", "Ir 2.078 -0.05 1.973", "Ir -2.078 -0.051 1.972", "Ir -2.078 1.973 -0.05", "Ir 0 0.001 3.837", "Ir 0 1.922 -1.914", "Ir 0 -1.915 1.923", "Ir 0 3.838 0", "Ir -1.909 -1.899 0", "Ir -1.909 3.822 1.923", "Ir 1.909 -0.001 -1.899", "Ir 1.908 -1.899 0", "Ir -1.909 -0.001 -1.899", "Ir 1.909 3.822 1.923", "Ir 1.909 1.923 3.822", "Ir -1.909 1.923 3.821", "Ir 0 3.816 3.816", "Ir 0 -1.893 -1.893"]}, "run_times": ["r²SCAN relaxation of the perfect crystal (1 atoms): 4 s on 8 vCPUs (AMD EPYC).", "r²SCAN relaxations and nudged elastic band in the DFT code (63 atoms): 3,570 s on 16 vCPUs (AMD EPYC).", "r²SCAN single points along a jump, with their models in local orbitals, in the DFT code (63 atoms): 1,073 s on 16 vCPUs (Intel Xeon 6975P-C).", "PBEsol stresses of the perfect crystal, for its volume, in the DFT code (1 atoms): 7 s on 8 vCPUs (AMD EPYC).", "PBEsol single points along a jump, with their models in local orbitals, in the DFT code (63 atoms): 797 s on 16 vCPUs (Intel Xeon 6975P-C).", "RPBE stresses of the perfect crystal, for its volume, in the DFT code (1 atoms): 7 s on 8 vCPUs (AMD EPYC).", "RPBE single points along a jump, with their models in local orbitals, in the DFT code (63 atoms): 1,459 s on 16 vCPUs (Intel Xeon Platinum 8375C).", "LAK stresses of the perfect crystal, for its volume, in the DFT code (1 atoms): 8 s on 8 vCPUs (AMD EPYC).", "LAK single points along a jump, with their models in local orbitals, in the DFT code (63 atoms): 801 s on 16 vCPUs (AMD EPYC).", "r²SCAN residual resistivity in the DFT code (63 atoms): 233 s on 16 vCPUs (AMD EPYC)."]}